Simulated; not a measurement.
{"formula": "CaV4O9", "space_group": "P4/n", "property": "relaxed structure and formation energy", "method": {"name": "r²SCAN+U (U = 1 eV on V)", "program": "dft", "known_error": "On oxides and halides with a U in our tests, it missed measured formation enthalpies by 0.03 eV per atom and volumes by 1% on average. Its competing phases and elements may have used one too. Put on one zero, their energies agreed within 0.13 meV per atom in nine of ten, but about one magnetic run in fifty ended in another state."}, "notes": ["A learned potential took the relaxation's first steps, and DFT finished it. No distortion of lower symmetry was looked for, except any that an order of spins or orbitals brings, so the crystal may be unstable against one.", "The hull is built from a list of measured and predicted phases of these elements, in the same method. Most of those were relaxed by a learned potential and then loosely by DFT, which in a few left the potential's cell as it was.", "The energies of the metals with a U, and of O₂, F₂ and Cl₂, each have a shift that is fitted to measured formation enthalpies.", "A label such as O1 counts that element's sites, in the structure's order.", "The formation energy is relative to fcc Ca, V's fitted energy and O₂'s fitted energy.", "Its gap is called direct or indirect in the zone of the magnetic cell, which is twice as large as the crystal's primitive cell and folds its bands.", "In our tests on six oxides and oxyhalides of Ti or V with one d electron, the gap in r²SCAN with a U was 0.1 to 0.7 eV too narrow in three, but about 0.8 too wide in the three whose measured gaps are only 0.1 to 0.2 eV.", "r²SCAN+U can choose the wrong magnetic order, or give one to a crystal that really has none.", "A U can give moments to a compound with one d electron that really has none, as it does the metal SrVO₃, and VO₂, whose ions really pair."], "caution": "Some of these results are doubtful; see the notes after them.", "values": {"formation_energy_eV_per_atom": -2.656, "energy_above_hull_meV_per_atom": 8, "band_gap_eV": 2.33, "gap_is_direct": true, "least_direct_gap_eV": 2.33, "density_g_per_cm3": 3.73, "volume_Å3_per_atom": 12.34, "magnetic_order": "antiferromagnetic", "kind_of_order_is_decided_in_this_method": false, "net_moment_μB_per_formula_unit": 0.0, "dimensions_of_bonding": 3, "is_polar": false, "nearest_neighbours_Å": {"V–O": 1.61, "Ca–O": 2.42}, "neighbours": {"Ca": "8 O (4 at 2.42 and 4 at 2.45 Å) [CaO₈ square antiprism]", "V": "5 O (1 at 1.61 and 4 at 1.95 to 2.03 Å) [VO₅ square pyramid]", "O1": "4 V at 2.03 Å", "O2": "1 V at 1.61 Å and 1 Ca at 2.42 Å", "O3": "3 V (1 at 1.95 and 2 at 1.96 Å) and 1 Ca at 2.45 Å"}, "shortest_distances_of_other_pairs_Å": {"V–V": 3.01, "Ca–V": 3.42}, "lowest_mixture_of_other_formulas": [{"formula": "CaV2O5", "space_group": "Pmmn", "share_of_atoms": 0.571, "formation_energy_eV_per_atom": -2.814, "structure_is_from": "the Materials Project"}, {"formula": "VO2", "space_group": "P2_1/c", "share_of_atoms": 0.429, "formation_energy_eV_per_atom": -2.465, "structure_is_from": "our own calculations"}], "energy_above_that_mixture_meV_per_atom": 8}, "measured": ["Measured at an unlisted temperature: a = 8.333 Å and c = 5.008 Å (Bouloux and Galy, Acta Crystallographica B 29, 1335, 1973; COD 2106845). The relaxed volume is 0.7% smaller. In the measured cell, the relaxed fractional coordinates put every atom within 0.03 Å of its measured place.", "Measured: volume 12.42 Å³/atom (diffraction)."], "structure": {"origin_choice": 2, "cell": {"a": 8.302, "c": 5.012}, "sites": [["Ca", "2c", 0.25, 0.25, 0.3363], ["V", "8g", 0.0366, 0.6589, 0.1304], ["O", "2a", 0.25, 0.75, 0], ["O", "8g", 0.0005, 0.3225, 0.5557], ["O", "8g", 0.0435, 0.1431, 0.0338]], "relaxed_in": "r²SCAN+U (U = 1 eV on V)", "before_relaxation": {"source": "a measured one from the Crystallography Open Database", "space_group": "P4/n", "origin_choice": 2, "cell": {"a": 8.333, "c": 5.008}, "sites": [["Ca", "2c", 0.25, 0.25, 0.3326], ["V", "8g", 0.0366, 0.6584, 0.1256], ["O", "2a", 0.25, 0.75, 0], ["O", "8g", 0.001, 0.323, 0.561], ["O", "8g", 0.044, 0.143, 0.036]]}}, "notes_on_the_results": {"notes": ["Through its 8 O, Ca shares edges with 4 V, and corners with 8 V. Through its 5 O, V shares edges with 1 Ca and 3 V, and corners with 2 Ca and 3 V (V–O–V 129 to 143°).", "Learned potentials relaxed some other structures of this formula and put them higher, and DFT didn't calculate them. The nearest is in space group P2/c, and is estimated to lie about 60 meV per atom higher.", "The relaxed crystal is itself among the listed phases, one from the Materials Project, and the Materials Project or the COD lists a sample in its space group.", "The magnetic order is undecided, since the lowest states are too close to rank with confidence.", "Occupations of the d shells' natural orbitals, out of 1 for each spin, with U = 1 eV on V: V, majority 0.99, 0.36, 0.31, 0.28, 0.24 and minority 0.31, 0.25, 0.24, 0.22, 0.08.", "The electrons with a U may settle in several states, and this is the lowest that a search found in this cell."]}, "run_times": {"relaxation_and_ground_state": ["The learned potential PET-OMat, first guess at the structure, which DFT may not use (28 atoms): 18 s on 4 vCPUs (Intel Xeon).", "r²SCAN+U single point, 15 runs: from 8 s (28 atoms, 24 k-points, light settings) to 93 s (28 atoms, 128 k-points, spin-polarised) on 4 vCPUs, summing to 6.7 min.", "r²SCAN+U single point, 23 runs (spin-polarised): from 10 s (28 atoms, 24 k-points, light settings) to 74 s (28 atoms, 128 k-points) on 16 vCPUs (AMD EPYC), summing to 7.0 min.", "r²SCAN+U search for the lowest filling of the orbitals, 2 runs (spin-polarised, light settings): 37 s (28 atoms, 8 k-points) and 52 s (56 atoms, 4 k-points) on 4 vCPUs (Intel Xeon).", "r²SCAN+U relaxation, 3 runs (spin-polarised): from 16 s (28 atoms, 24 k-points, 7 steps) to 34 s (28 atoms, 24 k-points, 5 steps) on 16 vCPUs (AMD EPYC), summing to 71 s.", "r²SCAN+U single point with band energies (56 atoms, 64 k-points, bands at 29 k-points, spin-polarised): 5 s on one H100 GPU.", "r²SCAN+U single point with band energies (56 atoms, 64 k-points, bands at 11 k-points, spin-polarised): 1.8 min on 4 vCPUs (Intel Xeon 6975P-C).", "Together these used 2.9 vCPU-hours and 5 s of an H100."]}}